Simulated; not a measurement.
{"formula": "Pd2Sc2O7", "space_group": "Fd-3m", "property": "electric field gradients and quadrupole couplings", "method": {"name": "r²SCAN", "program": "dft", "known_error": "In our tests on 74 crystals, 83 quadrupole couplings of various elements lay typically 10% from the measured ones, and within 25% four times in five, though small ones can be far off."}, "notes": ["The gradients are for atoms at rest. Vzz is the tensor's principal value of largest size. A coupling is the size of eQVzz/h, for the isotope's tabulated quadrupole moment Q (Stone, IAEA, INDC(NDS)-0833, 2021). A site's number counts its element's sites in the structure's order.", "The remaining notes are on the crystal's structure and ground state.", "In our tests on compounds of Rh, Ir, Pd, Pt or Au with oxygen or a halogen, the gap in r²SCAN was typically 30 to 50% narrower than HSE06's, which may itself be too wide."], "values": {"sites": {"Pd": {"Vzz_1e21_V_per_m2": null}, "Sc": {"Vzz_1e21_V_per_m2": -3.32, "asymmetry": 0.0, "Vzz_axis": "along ⟨111⟩ (towards a neighbouring O)", "isotope": "45Sc", "quadrupole_coupling_size_MHz": 17.7, "highest_NQR_line_MHz": 3.78}, "O1": {"Vzz_1e21_V_per_m2": 0.0}, "O2": {"Vzz_1e21_V_per_m2": -11.4, "asymmetry": 0.79, "isotope": "17O", "quadrupole_coupling_size_MHz": 7.04, "highest_NQR_line_MHz": 1.93}}}, "structure": {"origin_choice": 2, "cell": {"a": 9.809}, "sites": [["Pd", "16c", 0, 0, 0], ["Sc", "16d", 0.5, 0.5, 0.5], ["O", "8b", 0.375, 0.375, 0.375], ["O", "48f", 0.3468, 0.125, 0.125]], "relaxed_in": "r²SCAN", "starting_structure": "a calculated one from the Alexandria database"}, "ground_state": {"method": "r²SCAN", "program": "dft", "energy_above_hull_meV_per_atom": 0, "magnetic_order": "none"}, "notes_on_the_results": {"notes": ["In 10²¹ V/m², Vzz comes out as +2.11 (asymmetry 0.00) at Pd. That isn't given as a value, since it's what is left of large parts that cancel, on which our codes have disagreed.", "Among the atoms of Sc, Vzz lies along 4 different directions."]}, "run_times": {"this_property": ["r²SCAN single point with electric field gradients (22 atoms, 6×6×6 k-mesh): 10 s on 4 vCPUs (AMD EPYC)."]}}